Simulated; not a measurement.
{"formula": "Ti6FeTe2", "space_group": "P-62m", "property": "orbital make-up of the electronic states", "method": {"name": "r²SCAN, with Löwdin's projections of the states", "program": "our DFT code", "known_error": "In our tests on 61 crystals, our DFT code and VASP agreed within 0.05 eV on a centre and 1 point on a share nine times in ten, but another choice of orbitals often changes a share by 10 to 60% of itself, and typically moves a centre by 0.1 eV, or by 0.3 for an early metal's d and 0.7 for a metal's p."}, "notes": ["Our DFT code projects the states on free atoms' orbitals, made orthogonal by Löwdin's method, and our own script averages over energy, so counts and shares are approximate.", "A shell's centre is the mean energy of the middle 80% of its filled states, over all its element's atoms, and its marks are the means around their 10% and 90% points. Its count includes its share of the bonds, so a formally empty shell has one too.", "Energies are from the Fermi level, and states are counted down to −12 eV, or −17 for Ti 3d, Te 5s and Te 5p. A shell may have gaps between its marks, so its centre is a mean and needn't be a level. Weight in a distant band can pull a mark far out, and the centre too.", "Densities of states are of both spins, and are converged to about 5%, except beside narrow peaks and in dips. Those at the Fermi level are averaged over about 0.1 eV, so beside a steep edge they take in its tail.", "The rest of the states lies in shells that aren't named, such as most elements' outer s, or in no orbital, as between the atoms. Most metals' empty p shells aren't projected on, so their neighbours' counts and shares take in part of that weight.", "These states are calculated without spin–orbit coupling, which would split Te 5p.", "The remaining notes are on the crystal's structure and ground state.", "r²SCAN can give a metal moments that are too large, or that the real one lacks, and can choose the wrong order."], "values": {"filled_shells": {"Ti 3d": {"electrons_per_atom": 3.1, "centre_eV": -1.55, "lower_mark_eV": -4.5, "upper_mark_eV": -0.3}, "Fe 3d": {"electrons_per_atom": 6.8, "centre_eV": -2.24, "lower_mark_eV": -3.0, "upper_mark_eV": -0.7}, "Te 5s": {"electrons_per_atom": 1.6, "centre_eV": -13.37, "lower_mark_eV": -14.1, "upper_mark_eV": -10.7}, "Te 5p": {"electrons_per_atom": 4.4, "centre_eV": -5.31, "lower_mark_eV": -6.8, "upper_mark_eV": -2.8}}, "states_at_the_fermi_level_per_eV_per_atom": 0.74, "mean_states_per_eV_per_atom_in_ranges_from_the_fermi_level": {"−1.5 to 0 eV": 1.02, "−0.3 to 0 eV": 0.95, "0 to 0.3 eV": 0.81, "0 to 1.5 eV": 1.15}, "shares_at_the_fermi_level_percent": {"Ti 3d": 84, "Fe 3d": 9, "Te 5p": 1, "the rest": 6}, "states_at_the_fermi_level_per_eV_per_atom_of_its_element": {"Ti 3d": 0.93, "Fe 3d": 0.59, "Te 5s": 0.006, "Te 5p": 0.035}}, "structure": {"cell": {"a": 7.269, "c": 3.421}, "sites": [["Ti", "3f", 0.3958, 0, 0], ["Ti", "3g", 0.7594, 0, 0.5], ["Fe", "1a", 0, 0, 0], ["Te", "2d", "1/3", "2/3", 0.5]], "relaxed_in": "r²SCAN", "starting_structure": "a calculated one from the Alexandria database"}, "ground_state": {"method": "r²SCAN", "program": "our DFT code", "energy_above_hull_meV_per_atom": 51, "magnetic_order": "ferrimagnetic"}, "notes_on_the_results": {"notes": ["Within 1.5 eV of the Fermi level the density of states, per eV and atom and averaged over about 0.1 eV, is highest (1.70) at +1.10 eV. Within 1.5 eV of the Fermi level it is lowest (0.69) at +0.40 eV."]}, "run_times": {"this_property": ["Our DFT code, r²SCAN single point with density of states, 2 runs (9 atoms, 2,299-point k-mesh for the density of states, spin-polarised): 50 s (360 k-points) and 1.8 min (1,296 k-points) on 16 vCPUs."]}}